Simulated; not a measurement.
{"formula": "Na2ZnSn2S6", "space_group": "Fdd2", "property": "relaxed structure and ground state", "method": {"name": "vdW-DF2", "program": "VASP 6.6.1", "in_general": "The crystal is relaxed with density functional theory in VASP, a plane-wave PAW code, using vdW-DF2, a nonlocal van der Waals functional, with spin. DFT starts from a learned potential's guess (PET-MAD or PET-OMat) where that lies near the starting structure, and from the starting structure too where the guess goes far. A few collinear magnetic orders are tried wherever a moment survives, and the relaxation keeps the starting symmetry unless such an order lowers it. All this is at 0 K, for perfectly ordered crystals, without zero-point energy, spin–orbit coupling or a Hubbard U. VASP gives the energies, forces and stresses, and our own optimiser moves the atoms and the cell, with the stress corrected for the finite cutoff."}, "structure": {"cell": {"a": 13.387, "b": 24.502, "c": 7.417}, "sites": [["Na", "16b", 0.0797, 0.2034, 0], ["Zn", "8a", 0, 0, 0.2366], ["Sn", "16b", 0.1219, 0.1114, 0.5172], ["S", "16b", 0.042, 0.422, 0.5545], ["S", "16b", 0.0571, 0.3652, 0.0817], ["S", "16b", 0.1027, 0.2668, 0.6742]], "relaxed_in": "vdW-DF2", "starting_structure": "a measured one from the Crystallography Open Database", "before_relaxation": {"space_group": "Fdd2", "cell": {"a": 12.951, "b": 23.58, "c": 7.285}, "sites": [["Na", "16b", 0.0803, 0.2028, 0], ["Zn", "8a", 0, 0, 0.2381], ["Sn", "16b", 0.1234, 0.1115, 0.511], ["S", "16b", 0.0374, 0.4209, 0.5546], ["S", "16b", 0.0545, 0.364, 0.0696], ["S", "16b", 0.1035, 0.266, 0.6728]]}}, "values": {"volume_Å3_per_atom": 27.64, "density_g_per_cm3": 2.96, "formation_energy_eV_per_atom": -0.798, "band_gap_eV": 1.32, "least_direct_gap_eV": 1.32, "magnetic_order": "none"}, "measured": ["Measured at an unlisted temperature: a = 12.951 Å, b = 23.580 Å and c = 7.285 Å (Yohannan and Vidyasagar, Journal of Solid State Chemistry, 2016; COD 1561496). The relaxed volume is 9.3% larger. In the measured cell, the relaxed fractional coordinates put every atom within 0.08 Å of its measured place."], "notes_on_the_results": {"notes": ["Relaxed Na₂ZnSn₂S₆: space group Fdd2, 22 atoms in the primitive cell, 27.64 Å³ per atom, 2.96 g/cm³", "Neighbours: Na has 5 S (4 at 2.86 to 2.94 and 1 at 3.50 Å) [2 more S at 3.98 to 4.02 Å]. Zn has 4 S (2 at 2.41 and 2 at 2.45 Å) [ZnS₄ tetrahedron, angles 105 to 112°]. Sn has 4 S at 2.44 to 2.52 Å [SnS₄ tetrahedron, angles 100 to 116°]. S1 has 1 Zn at 2.41 Å, 1 Sn at 2.45 Å (Zn–S–Sn 103°) and 2 Na at 2.94 and 3.50 Å. S2 has 2 Sn at 2.51 and 2.52 Å (101° apart) and 1 Na at 2.92 Å. S3 has 1 Sn at 2.44 Å, 1 Zn at 2.45 Å (Sn–S–Zn 102°) and 2 Na at 2.86 and 2.89 Å. The shortest Na–Sn distance is 3.77 Å, Zn–Sn 3.80 Å and Sn–Sn 3.88 Å.", "Formation energy: −0.798 eV per atom, from bcc Na (space group Im-3m), hcp Zn (space group P6_3/mmc), grey Sn (space group Fd-3m) and orthorhombic S₈ (space group Fddd).", "Magnetism: no moments survive from a start with parallel spins.", "Band gap (vdW-DF2): 1.32 eV, direct, at Γ."]}, "run_times": {"this_calculation": ["VASP, vdW-DF2 single point, 2 runs (22 atoms): 87 s (12 k-points, spin-polarised, light settings) and 2.8 min (48 k-points) on 32 vCPUs (AMD EPYC).", "The learned potential PET-OMat, finite-difference Hessian to precondition DFT's relaxation (22 atoms): 13 s on 4 vCPUs (AMD EPYC).", "VASP, vdW-DF2 relaxation (22 atoms, 12 k-points, 4 steps): 4.8 min on 32 vCPUs (AMD EPYC).", "VASP, vdW-DF2 single point with band energies (22 atoms, 15 k-points, bands at 42 k-points): 5.8 min on 32 vCPUs (AMD EPYC).", "Together these used 7.9 vCPU-hours."]}}